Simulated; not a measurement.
{"formula": "VRh3Pt2", "space_group": "Cmmm", "property": "optical response and colour of a metal", "method": {"name": "r²SCAN", "program": "dft", "known_error": "In our tests on 21 metals, its reflectance near 633 nm missed the measured one by 4 percentage points in the median, but by 19 to 28 in copper, TiN and AuAl₂, and in an earlier test by 38 in VN."}, "notes": ["The spectrum is that of independent particles, without local fields or spin–orbit coupling. The free electrons' damping isn't calculated, but taken as 0.1 eV. The transitions between bands are smeared by 0.1 eV, and their lifetimes, which would smooth peaks and dips, are left out.", "A reflectance is a flat surface's at normal incidence, and the colour is that of its mirror reflection in daylight. They and ε are means over polarisations. The film is free-standing and has that mean ε, and the sunlight is AM1.5G. The sphere is far smaller than the wavelength, and a value for a range is a mean over photon energy.", "The lowest plasmon is taken as the first energy at which ε₁ rises through zero with an ε₂ under 2, or under 5 if that zero is sharp."], "values": {"unscreened_plasma_energy_of_free_electrons_eV": 5.02, "least_unscreened_plasma_energy_over_polarisations_eV": 3.79, "polarisation_of_plasmon_and_onset": "along a", "lowest_plasmon_eV": null, "interband_onset_eV": null, "reflectance_percent": {"450 nm": 72, "550 nm": 74, "633 nm": 76, "650 nm": 76}, "permittivity_at_633_nm": {"ε1": -25, "ε2": 38}, "interband_ε2": {"0.5 eV": 182, "0.75 eV": 105, "1 eV": 79, "1.25 eV": 67, "1.5 eV": 61, "2 eV": 36, "3 eV": 18, "5 eV": 5.1}, "plasmonic_quality_−ε1/ε2_at_633_nm": 0.66, "colour_CIELAB": {"L*": 89, "a*": 1, "b*": 1, "C*": 2}, "sunlight_absorbed_by_an_opaque_piece_percent": 24, "daylight_through_a_10_nm_film_percent": 10, "width_of_hyperbolic_range_eV": 0.0, "absorption_of_a_small_sphere_in_water_um2_per_um3": {"400 to 700 nm": 7.7, "700 to 1350 nm": 2.0}, "mean_interband_ε2_from_800_to_2500_nm": 90}, "structure": {"cell": {"a": 3.865, "b": 11.582, "c": 7.568}, "sites": [["V", "4i", 0, 0.1582, 0], ["Rh", "4k", 0, 0, 0.2424], ["Rh", "8n", 0, 0.3283, 0.2287], ["Pt", "2b", 0.5, 0, 0], ["Pt", "2c", 0.5, 0, 0.5], ["Pt", "4j", 0, 0.1692, 0.5]], "relaxed_in": "r²SCAN", "starting_structure": "a calculated one from the Alexandria database"}, "ground_state": {"method": "r²SCAN", "program": "dft", "energy_above_hull_meV_per_atom": 61, "magnetic_order": "none"}, "notes_on_the_results": {"notes": ["The free electrons' plasma energy is 5.02 eV (5.5 along a, 5.5 along b and 3.8 along c). The plasmon is given for light polarised along a, where the crystal conducts best. That polarisation's ε₁ first rises through zero at 9.40 eV, but with an ε₂ of 2.5 that is too damped to count as a plasmon. With such a loss a zero counts only if its width is under a fifth of its energy, and this one's width is 6.34 eV. That polarisation has no plasmon up to 24 eV.", "For light polarised along a, the ε₂ of the transitions between bands is already over 1 at 0.3 eV, the lowest energy that is looked at, so no onset is given.", "At 633 nm, depending on the polarisation, it reflects 77% along a, 77% along b and 73% along c, a contrast of 4 points.", "The absorption of a small sphere of it in water has no strong, clear peak between 0.5 and 5 eV, but rises to 82 μm² per μm³ by 5 eV. The sphere's plasmon needs ε₁ near −3.5 and a small ε₂."]}, "run_times": {"this_property": ["r²SCAN single point with independent-particle optics (12 atoms, 400 k-points, 216 bands, k·p interpolation between the k-points): 6.6 min on 4 vCPUs (Intel Xeon)."]}}